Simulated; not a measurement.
{"formula": "Zr4Mn2In5", "space_group": "P2/m", "property": "Bader charges", "method": {"name": "r²SCAN, with Bader's analysis of the density", "program": "our DFT code", "known_error": "In our tests on over 100 crystals, our DFT code's and VASP's mean charges of an element differed by 0.01 e in the median, and by about 0.3 e at most, in perchlorates, where our DFT code's match a calculation with all the electrons."}, "notes": ["Sites are numbered by element in the order of the structure's list, and are given only where an element's atoms differ by 0.05 e or more.", "A Bader charge is not an oxidation state: in a salt it's usually smaller, and in an alloy it also counts how the atoms share the space.", "Our own script averages the atoms' charges, and gives any maximum of the density on a bond between two like atoms of a non-metal or metalloid to those atoms.", "Electrons between the atoms, as in an electride, count as an atom's unless the density has a maximum there.", "The remaining notes are on the crystal's structure and ground state.", "r²SCAN can give a metal moments that are too large, or that the real one lacks, and can choose the wrong order."], "structure": {"cell": {"a": 7.559, "b": 3.334, "c": 9.276, "beta": 94.87}, "sites": [["Zr", "2m", 0.2785, 0, 0.5618], ["Zr", "2m", 0.318, 0, 0.142], ["Mn", "2n", 0.4284, 0.5, 0.369], ["In", "1b", 0, 0.5, 0], ["In", "2n", 0.0479, 0.5, 0.3262], ["In", "2n", 0.3389, 0.5, 0.8542]], "relaxed_in": "r²SCAN", "starting_structure": "a calculated one from the Open Quantum Materials Database"}, "values": {"mean_charges_e": {"Zr": 1.17, "Mn": -0.86, "In": -0.59}, "charges_of_unlike_sites_e": {"Zr1": 1.2, "Zr2": 1.14, "In1": -0.5, "In2": -0.59, "In3": -0.63}, "mean_basin_volumes_Å3": {"Zr": 16.9, "Mn": 17.9, "In": 25.9}}, "ground_state": {"method": "r²SCAN", "program": "our DFT code", "energy_above_hull_meV_per_atom": 53, "magnetic_order": "ferromagnetic"}, "run_times": {"this_property": ["Our DFT code, r²SCAN single point with Bader charges (11 atoms, 480 k-points, spin-polarised): 77 s on 16 vCPUs (AMD EPYC)."]}}